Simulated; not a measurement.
{"formula": "CaCuSF", "space_group": "P4/nmm", "property": "point defect", "of": {"defect": "Ca vacancy"}, "method": {"name": "r²SCAN supercell at one k-point, searched from several starting structures in PBEsol, corrected for its size, and set against HSE06's band edges", "program": "VASP 6.6.1, with our DFT code for the band edges and the permittivity, and pydefect 0.10.1 for the correction"}, "notes": ["Charges from +2 to −2 were calculated, in a supercell of 64 atoms whose images lie 10.7 Å apart. There, at one mean-value k-point, away from Γ, VASP relaxed 13 defect structures with PBEsol, and then, with r²SCAN, the best at each charge that the defect held. A relaxation stops, often at its first step in the second functional, once it is predicted to gain under 4 meV more in the first or 8 meV in the second, and that gain is counted. One that runs out of steps may have up to 50 meV left. The size correction (after Kumagai and Oba) uses a static permittivity of 12.2 to 14.8 by axis.", "The remaining notes are on the crystal's structure and ground state.", "r²SCAN puts Cu's and Ag's filled d levels too high, so such a compound's gap is typically 0.6 to 1.1 eV too narrow, and can close."], "caution": "Some of these results are doubtful; see the notes after them.", "structure": {"origin_choice": 2, "cell": {"a": 3.784, "c": 8.382}, "sites": [["Ca", "2c", 0.25, 0.25, 0.3402], ["Cu", "2a", 0.75, 0.25, 0], ["S", "2c", 0.25, 0.25, 0.8247], ["F", "2b", 0.75, 0.25, 0.5]], "relaxed_in": "r²SCAN", "starting_structure": "a calculated one, made by putting other elements into a structure from the Materials Project or the Crystallography Open Database and relaxing it with the learned potential PET-OMat"}, "values": {"stable_charges": null, "transition_levels": null, "formation_energy_with_fermi_level_at_valence_band_top_eV": null, "formation_energy_with_fermi_level_in_mid_gap_eV": null}, "ground_state": {"method": "r²SCAN", "program": "our DFT code", "energy_above_hull_meV_per_atom": 3, "magnetic_order": "none"}, "notes_on_the_results": {"notes": ["The band edges are HSE06's, by our DFT code, 2.9 eV apart. Aligned by the mean electrostatic potential, HSE06's valence-band top lies 0.68 eV below r²SCAN's, and its conduction-band bottom 0.11 eV above r²SCAN's, whose gap is 2.11 eV with the supercell's settings. Unless it is said below, a deep level stays put while those edges move, so its depth changes by that edge's shift.", "The defect's levels aren't settled, since at a charge of 0 a run didn't finish or didn't settle.", "The study goes on without counting those runs of the defect, so none of the numbers below is settled. That leaves no calculated state at a charge of 0, though one there may be stable. It may lie far lower, so any formation energy below may be far too high, and any charge beyond those that were calculated is a guess. As the Fermi level rises through the gap, the defect's charge goes from 0 to −1, then −2. (0/−1) isn't settled: at a charge of 0, a state that holds its hole may be missing. (−1/−2) isn't settled: at a charge of −1, no state was found that holds its hole, but with a calculated band mass of 1.6 free-electron masses that would be bound too tightly for a hydrogen-like model. It isn't known whether the defect can turn positive.", "At a charge of −2, its 4 nearest F (at first 2.32 Å away) move about 0.15 Å outwards.", "Formation energy, not settled: 0.24 eV with the Fermi level in mid-gap (2.78 eV or less at the valence-band top and −2.65 eV at the conduction-band bottom), under the conditions of growth that favour the defect most, with a chemical potential, counted from the element at 0 K, of −4.25 eV for Ca, in equilibrium with elemental Cu, solid CaS from the Materials Project and solid Cu₃S₂ (structure by analogy). Where the energy is below zero, the defect would form until it had moved the Fermi level. These energies put the crystal 3 meV per atom above its competing phases of other formulas, which is within the functional's error, so it is taken as level with them, which narrows the chemical potentials' range or fixes them.", "At a charge of 0 at least one starting structure didn't settle, or rearranged the whole cell, and is left out. At a charge of 0 or above, the vacancy's holes can bond the anions around it in many ways. So further starting structures brought those anions together, or moved one towards the empty site. The most promising new structures, if any, were also relaxed in r²SCAN, and count where it finds them clearly lower. A still lower one isn't ruled out.", "These further numbers aren't settled. With a calculated band mass of 1.6 free-electron masses, a hydrogen-like model would bind the hole at a charge of −1 by roughly 0.46 eV, though it doesn't hold for so tight an orbit."], "on_the_method": {"known_error": "This sort of defect wasn't checked systematically, but donors' levels deeper than 0.1 eV were 0.4 eV from measured ones on average, and anion vacancies' 0.6 eV; formation energies were 0.5 eV off for Schottky and Frenkel pairs, nearly all in halides, and a like calculation of neutral oxygen vacancies was 0.8 eV off."}}, "run_times": {"this_property": ["Our DFT code, r²SCAN single point (8 atoms, 72 k-points): 7 s on 4 vCPUs (AMD EPYC).", "Our DFT code, HSE06 single point (8 atoms, 72 k-points): 14 s on 16 vCPUs (AMD EPYC).", "Our DFT code, r²SCAN single point with band energies (8 atoms, 144 k-points, bands at 4 k-points): 9 s on 4 vCPUs (AMD EPYC).", "Our DFT code, r²SCAN DFPT Γ-point phonons, permittivity and Born charges with their ground state (8 atoms, 128 k-points, further k-points of its own for the field's response): 27 s on 16 vCPUs (AMD EPYC).", "pydefect, finite-size charge corrections, 6 runs: 1 to 2 s each on 4 vCPUs, summing to 10 s.", "Its runs, timed or not, include those on the perfect crystal, and any on an element, but not those behind its hull of competing phases."]}}